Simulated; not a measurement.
{"formula": "Co4Ga3Ge", "space_group": "P4/mmm", "property": "magnetic moments under pressure", "method": {"name": "r²SCAN, from cells of slightly less and more volume with the shape and atoms relaxed, at 0 K", "program": "dft", "known_error": "In our tests of r²SCAN on three strongly magnetic metals, the net moment's fall with pressure was within 12% of the measured one in two of them, but three times too small in YFe₂, and in 29 crystals whose d ln m/d ln V was 1 or more, another meta-GGA found no magnetic order in half, and typically differed by a factor of two in the rest."}, "notes": ["The remaining notes are on the crystal's structure and ground state.", "r²SCAN puts the magnetic metals Cr, Fe and Co too low in energy beside many of their compounds, so one that has been made can seem unstable, most of all where that element is among its competing phases.", "r²SCAN can give a metal moments that are too large, or that the real one lacks, and can choose the wrong order."], "caution": "The crystal's structure or ground state is in some doubt; see the notes after the results.", "values": {"log_moment_slope_with_log_volume": 1.94, "hydrostatic_bulk_modulus_GPa": 180}, "structure": {"cell": {"a": 2.87, "c": 11.392}, "sites": [["Co", "2g", 0, 0, 0.1241], ["Co", "2g", 0, 0, 0.3782], ["Ga", "1c", 0.5, 0.5, 0], ["Ga", "2h", 0.5, 0.5, 0.2476], ["Ge", "1d", 0.5, 0.5, 0.5]], "relaxed_in": "r²SCAN", "starting_structure": "a calculated one from the Alexandria database"}, "ground_state": {"method": "r²SCAN", "program": "dft", "energy_above_hull_meV_per_atom": 52, "magnetic_order": "ferrimagnetic", "kind_of_order_is_decided_in_this_method": false}, "notes_on_the_results": {"notes": ["With 2% less and more volume (steps of 0.02 in ln V), and the shape and atoms relaxed, in the same magnetic order, the pressure changes by +3.78 and −3.43 GPa, which is a bulk modulus of 180 GPa. Each 1% of volume changes a by 0.35% and c by 0.31%.", "The integral of the spin density's size, which is 0.45 μB per atom, changes by −3.82% when squeezed and by +3.96% when stretched, so d ln m/d ln V is 1.94. The net moment changes by −0.017 and +0.022 μB per formula unit.", "The remaining notes are on the crystal's structure and ground state.", "The magnetic order is undecided, since the lowest states are too close to rank with confidence.", "In its magnetic order, a distortion shifts atoms by up to 0.01 Å, which is averaged out in the structure that is given."]}, "run_times": {"this_property": ["r²SCAN relaxation in a fixed cell, 5 runs (8 atoms, 864 k-points, spin-polarised): from 18 s (2 steps) to 41 s (4 steps) on 16 vCPUs (AMD EPYC), summing to 2.3 min."]}}